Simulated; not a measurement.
{"formula": "YCrO4", "space_group": "I4_1/amd", "property": "the elastic constants, and the bulk, shear and Young's moduli", "method": {"name": "small strains, starting from the crystal as relaxed in r²SCAN", "program": "VASP 6.6.1", "run_in": "r²SCAN", "as_run": ["VASP strained the relaxed crystal, in r²SCAN."], "in_general": "The cell is strained slightly along each independent direction, its atoms are relaxed, and the elastic constants are read from the stresses, in the ground state's own method and magnetic order. The moduli are Hill's means for a dense polycrystal at 0 K. They say how a perfect crystal gives at first, and nothing of when it yields or breaks. Our DFT code, VASP or ABINIT gives the forces and stresses, and our own scripts fit the constants to them. Outside our DFT code they also relax the atoms, and they correct VASP's stress for its cutoff.", "caveats": ["The ground state's runs didn't search the filling of the open d or f shell, so a state of lower energy, perhaps with a gap, may have been missed."]}, "notes": ["VASP strained the relaxed crystal, in r²SCAN."], "caution": "Some of these results are doubtful; see the notes after them.", "values": {"bulk_modulus_in_GPa": null, "shear_modulus_in_GPa": null, "Young's_modulus_in_GPa": null}, "structure": {"origin_choice": 2, "cell": {"a": 7.115, "c": 6.245}, "sites": [["Y", "4a", 0, 0.75, 0.125], ["Cr", "4b", 0, 0.25, 0.375], ["O", "16h", 0, 0.0664, 0.2026]], "relaxed_in": "r²SCAN", "starting_structure": "a measured one from the Crystallography Open Database"}, "notes_on_the_results": {"notes": ["Stiffness: no reliable result. A strained cell lies 1.8 meV per atom lower than it would if its stress were linear in the strain, so the stresses give no reliable elastic constants. That can happen where a strain lets an open shell's orbitals or spins settle into another state, or where the crystal is near an instability.", "A linear fit to the stresses all the same gives, in GPa, C₁₁ = 220, C₁₂ = 73.7, C₁₃ = 90.7, C₃₃ = 319, C₄₄ = 49.0, C₆₆ = 28.3 (atoms relaxed under strains of about 2%, x along a and y in the plane of a and b). Hill's mean of those gives a bulk modulus of 138 GPa and a shear modulus of 54.2 GPa. These numbers may be far off, and don't count as results."]}, "run_times": {"this_calculation": ["The learned potential PET-OMat, finite-difference Hessian to precondition DFT's relaxation, 5 runs (12 atoms): 8 to 9 s each on 4 vCPUs (AMD EPYC), summing to 44 s.", "VASP, r²SCAN relaxation in a fixed cell for the elastic constants, 4 runs (12 atoms, 10×10×10 k-mesh, spin-polarised): from 55 min (6 steps) to 81 min (5 steps) on 32 vCPUs, summing to 4.6 h.", "VASP, r²SCAN relaxation in a fixed cell for the elastic constants (12 atoms, 10×10×10 k-mesh, spin-polarised, 2 steps): 20 min on 16 vCPUs (AMD EPYC).", "Together these used 153 vCPU-hours."]}}